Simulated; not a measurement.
{"formula": "CuAl3P2Se2", "space_group": "P-4m2", "property": "Seebeck coefficient against doping and temperature", "of": {"carriers": "holes"}, "method": {"name": "Boltzmann equation at a constant relaxation time, on r²SCAN's bands with spin–orbit coupling", "program": "The DFT code and BoltzTraP2 26.3.1", "known_error": "In our only tests with gaps over 1 eV in r²SCAN, on three oxides and TiCoSb, whose gaps reach 2.2 eV, it fell short of all 14 measured coefficients, typically by a third. Our checks add no k-points between the lines that a note describes, so a value can occasionally be off by several times what they show, above all where many bands cross near an edge, as in a supercell."}, "notes": ["Each mass is that of one parabolic band with as many holes and the same conductivity or Seebeck coefficient. Those are of the holes alone, and count the undoped crystal's own among them.", "The values without an axis are for grains of all orientations side by side.", "While one sign of carrier conducts, the coefficient depends on how the relaxation time changes with energy, and not on its length. The second set of values has scattering in proportion to the density of states, which in doped crystals missed measurements by more, nearly always falling short, and sometimes had the wrong sign.", "Doping only moves the Fermi level in the static crystal's bands, which is crude at 10²¹ per cm³. Phonon drag and polarons are left out, and whether the crystal can be so doped or so heated isn't calculated.", "The remaining notes are on the crystal's structure and ground state.", "r²SCAN puts Cu's and Ag's filled d levels too high, so such a compound's gap is typically 0.6 to 1.1 eV too narrow, and can close."], "caution": "Some of these results are doubtful; see the notes after them.", "structure": {"cell": {"a": 3.891, "c": 11.126}, "sites": [["Cu", "1a", 0, 0, 0], ["Al", "1d", 0, 0, 0.5], ["Al", "2f", 0.5, 0.5, 0.2558], ["P", "2g", 0, 0.5, 0.3773], ["Se", "2g", 0, 0.5, 0.8731]], "relaxed_in": "r²SCAN", "starting_structure": "a calculated one, made by putting other elements into a structure from the Materials Project or the Crystallography Open Database and relaxing it with the learned potential PET-OMat"}, "values": {"net_doping_per_cm3": [1e+18, 1e+19, 1e+20, 1e+21], "seebeck_coefficient_microvolt_per_K": {"300 K": [660, 463, 273, 119], "600 K": [752, 554, 357, 166], "900 K": [629, 583, 387, 188]}, "seebeck_coefficient_with_scattering_by_density_of_states_microvolt_per_K": {"300 K": [564, 368, 185, 94], "600 K": [710, 513, 320, 162], "900 K": [88, 561, 376, 191]}, "seebeck_coefficient_by_axis_microvolt_per_K": {"a": {"300 K": [669, 471, 281, 123], "600 K": [757, 559, 362, 168], "900 K": [642, 586, 389, 190]}, "c": {"300 K": [593, 395, 202, 38], "600 K": [678, 480, 283, 100], "900 K": [375, 522, 328, 139]}}, "conductivity_over_relaxation_time_1e18_per_ohm_m_s": {"300 K": [0.021, 0.21, 2.0, 16], "600 K": [0.017, 0.17, 1.6, 15], "900 K": [0.017, 0.15, 1.5, 14]}, "conductivity_over_relaxation_time_by_axis_1e18_per_ohm_m_s": {"a": {"300 K": [0.028, 0.28, 2.7, 23], "600 K": [0.023, 0.23, 2.3, 22], "900 K": [0.024, 0.21, 2.1, 21]}, "c": {"300 K": [0.0069, 0.068, 0.6, 2.4], "600 K": [0.003, 0.03, 0.28, 1.8], "900 K": [0.0025, 0.02, 0.19, 1.5]}}, "undoped_seebeck_coefficient_microvolt_per_K": {"600 K": -571, "900 K": -410}, "undoped_seebeck_coefficient_with_scattering_by_density_of_states_microvolt_per_K": {"600 K": -978, "900 K": -662}, "undoped_seebeck_coefficient_by_axis_microvolt_per_K": {"a": {"600 K": -555, "900 K": -381}, "c": {"600 K": -772, "900 K": -674}}, "undoped_conductivity_over_relaxation_time_1e18_per_ohm_m_s": {"600 K": 0.00014, "900 K": 0.012}, "undoped_conductivity_over_relaxation_time_by_axis_1e18_per_ohm_m_s": {"a": {"600 K": 0.0002, "900 K": 0.016}, "c": {"600 K": 3.2e-05, "900 K": 0.0035}}, "undoped_carriers_of_each_sign_per_cm3": {"600 K": 1900000000000000.0, "900 K": 1.7e+17}, "fermi_level_below_the_valence_band_top_eV": {"300 K": [-0.12, -0.06, 0.0, 0.09], "600 K": [-0.32, -0.2, -0.08, 0.06], "900 K": [-0.53, -0.35, -0.17, 0.03]}, "conductivity_mass_in_electron_masses": {"300 K": [1.3, 1.4, 1.4, 1.7], "600 K": [1.7, 1.7, 1.7, 1.8], "900 K": [1.9, 1.9, 1.9, 2.0]}, "seebeck_mass_in_electron_masses": {"300 K": [3.6, 3.7, 3.8, 4.5], "600 K": [3.7, 3.7, 3.7, 3.5], "900 K": [3.2, 3.2, 3.1, 2.9]}, "highest_power_factor_over_relaxation_time_1e10_W_per_m_K2_s": {"300 K": 23, "600 K": 42, "900 K": 50}, "doping_at_that_power_factor_per_cm3": {"300 K": 8e+20, "600 K": 9e+20, "900 K": 1e+21}, "seebeck_coefficient_at_that_power_factor_microvolt_per_K": {"300 K": 135, "600 K": 175, "900 K": 188}, "gap_of_these_bands_eV": 1.18}, "ground_state": {"method": "r²SCAN", "program": "dft", "energy_above_hull_meV_per_atom": 6, "magnetic_order": "none"}, "notes_on_the_results": {"notes": ["The undoped crystal's own electrons and holes change the coefficient by 10 μV/K or more up to 10¹⁸ per cm³ at 900 K, and the second set's often at heavier doping and lower temperature too. Those values hang on the gap, and on giving electrons and holes the same relaxation time. r²SCAN usually makes a gap too narrow. HSE06 gives these bands a gap of 1.87 eV.", "The bands have a gap of 1.18 eV, against a gap of 1.20 eV without spin–orbit coupling.", "Within 0.3 eV of their top, the valence bands have maxima at Γ (one valley) and at Γ (one valley, 0.02 eV lower).", "The sums count the calculated bands' states within 1.2 eV of the band edges, with BoltzTraP2's limit on the Fermi function's argument (fd._FD_XMAX) set to 60. For the second set, our script finds the mean squared velocity at each energy in bins of 0.005 meV, on up to eight randomly shifted k-meshes.", "BoltzTraP2 interpolated the bands from 1,081 k-points that symmetry leaves distinct, and misses further points near the edges by about 1 meV. The crystal's lattice planes lie up to 11.1 Å apart, so each k-point near a band edge was put on a line of 16 across the zone, at right angles to those planes. As a check, the sums were repeated with lines of half as many, and with a Fourier series that is smoother from one line to the next, each time with other random shifts. That changes the given tables of Seebeck coefficients and conductivities by 1% or less, with a coefficient's size taken as at least 86 μV/K and at most 500.", "The undoped values hang on the gap, and the coefficient above all on the assumption that electrons and holes have the same relaxation time. At 600 K they hold only for a perfect crystal, since a real one's defects can outnumber so few carriers. At 300 K so few carriers cross the gap that they aren't given.", "The highest power factor is sought among the dopings of 10¹⁷ to 10²¹ per cm³ that give the coefficient the carriers' own sign, and leave the Fermi level within 0.5 eV of the gap. At 900 K it is still rising at one of those limits."]}, "run_times": {"this_property": ["r²SCAN+SOC single point with band energies, 3 runs (8 atoms, 50 k-points): from 18 s (bands at 40 k-points) to 42 s (bands at 215 k-points) on 16 vCPUs (AMD EPYC), summing to 91 s.", "r²SCAN+SOC single point with band energies, 3 runs (8 atoms, 50 k-points): from 1.9 min (bands at 246 k-points) to 2.8 min (bands at 245 k-points) on 4 vCPUs (Intel Xeon), summing to 7.1 min.", "BoltzTraP2, band interpolation and Boltzmann transport, 3 runs (8 atoms, 12 bands): from 16 s (567 irreducible k-points) to 27 s (1,081 irreducible k-points) on 4 vCPUs (AMD EPYC), summing to 63 s.", "BoltzTraP2, band interpolation and search for valleys (8 atoms, 12 bands, 350 irreducible k-points): 4 s on 4 vCPUs (Intel Xeon).", "Together these used 57 vCPU-minutes."]}}